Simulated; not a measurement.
{"formula": "LaAuGe", "space_group": "P-6m2", "property": "band gap", "method": {"name": "HSE06, without phonons or spin–orbit coupling", "program": "dft", "known_error": "In our tests HSE06 closed several narrow gaps, of up to 0.3 eV, and an optical one of 0.75 eV. A zero can also be false where the real crystal has a lower symmetry."}, "caution": "The crystal's structure or ground state is in some doubt; see the notes after the results.", "values": {"band_gap_eV": 0.0, "band_gap_with_spin_orbit_eV": null}, "structure": {"cell": {"a": 4.435, "c": 4.251}, "sites": [["La", "1a", 0, 0, 0], ["Au", "1d", "1/3", "2/3", 0.5], ["Ge", "1f", "2/3", "1/3", 0.5]], "relaxed_in": "r²SCAN", "starting_structure": "a guess, made by putting other elements into another crystal's structure, and relaxing or resizing it with learned potentials"}, "ground_state": {"method": "r²SCAN", "program": "dft", "energy_above_hull_meV_per_atom": 29, "band_gap_eV": 0.0, "band_gap_with_spin_orbit_eV": 0.0, "magnetic_order": "none"}, "notes_on_the_results": {"notes": ["HSE06 with spin–orbit coupling wasn't run, since so plain a metal would have no gap with it either.", "The remaining notes are on the crystal's structure and ground state.", "The crystal lies 29 meV per atom above another structure of this formula, a measured one (COD 1510164) in space group P6_3mc."]}, "run_times": {"this_property": ["HSE06 single point with band energies (3 atoms, 252 k-points, bands at 5 k-points): 16 s on 16 vCPUs (AMD EPYC)."]}}